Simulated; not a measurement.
{"formula": "YTe3", "space_group": "Cmcm", "property": "sound speeds, the Debye temperature, and rough estimates of the thermal conductivity", "method": {"name": "Christoffel's equation for sound, starting from the crystal as relaxed in r²SCAN+D4", "program": "dft", "run_in": "r²SCAN+D4", "by_quantity": ["Debye temperature, longitudinal speed of sound, transverse speed of sound: r²SCAN+D4, from the elastic constants"], "in_general": "The elastic constants, from strained cells in the ground state's own method, give the speeds and the Debye temperature. Cahill's model gives the conductivity of a glass, and Slack's formula a rough one for the crystal, with no scattering calculated and the anharmonicity guessed from Poisson's ratio. In our test on 51 measured crystals, with r²SCAN's elastic constants, Slack's was typically off by a factor of 2.6, either way. The ground state's own program gives the stresses. Our own scripts fit the elastic constants to them, and apply the published formulas."}, "caution": "Some of these results are doubtful; see the notes after them.", "structure": {"cell": {"a": 4.276, "b": 25.888, "c": 4.364}, "sites": [["Y", "4c", 0, 0.1706, 0.25], ["Te", "4c", 0, 0.294, 0.25], ["Te", "4c", 0, 0.5735, 0.25], ["Te", "4c", 0, 0.9264, 0.25]], "relaxed_in": "r²SCAN+D4", "starting_structure": "a calculated one from the Materials Project"}, "values": {"longitudinal_sound_speed_of_a_polycrystal_in_km/s": 3.38, "shear_sound_speed_of_a_polycrystal_in_km/s": 1.88, "Debye_mean_of_the_sound_speeds_in_km/s": 1.99, "highest_sound_speed_in_any_direction_in_km/s": 4.62, "lowest_sound_speed_in_any_direction_in_km/s": 1.4, "acoustic_impedance_of_a_polycrystal_in_MRayl": 21.9, "Debye_temperature_from_the_elastic_constants_in_K": 190, "least_lattice_thermal_conductivity_at_300_K_by_Cahill's_model_in_W/(m_K)": 0.4, "lattice_thermal_conductivity_at_300_K_by_Slack's_formula_in_W/(m_K)": null}, "notes_on_the_results": {"notes": ["Sound, from the elastic constants by the DFT code's r²SCAN+D4: in a polycrystal 3.38 km/s lengthwise and 1.88 in shear, from a bulk modulus of 43.2 GPa, a shear modulus of 23.0 GPa and a density of 6.49 g/cm³. Its acoustic impedance is 21.9 MRayl.", "The three waves' speeds in km/s are 3.98, 2.83 and 1.44 along a; 2.86, 1.44 and 1.40 along b; 4.03, 2.83 and 1.40 along c. Over all directions they range from 1.40 to 4.62.", "Debye temperature: 190 K, from a mean speed of 1.99 km/s, which is over the single crystal's directions and weights the slowest waves most.", "Cahill's model gives 0.40 W/(m K) at 300 K for the conductivity that its lattice would have as a glass, which is roughly the least that it could have.", "In r²SCAN+D4 it is a metal, whose electrons carry and scatter heat, so Slack's estimate is left out.", "A strain moves atoms by up to 0.08 Å, so a constant may depend on the strain's size.", "A scan of these strained cells with the program dftd4 found no sharp step in D4."]}, "run_times": {"this_calculation": ["r²SCAN+D4 relaxation in a fixed cell for the elastic constants, 7 runs (8 atoms, 16×16×16 k-mesh): from 4.8 min (3 steps) to 11 min (5 steps) on 16 vCPUs, summing to 58 min.", "r²SCAN+D4 single point for the elastic constants (8 atoms, 16×16×16 k-mesh): 65 s on 16 vCPUs (AMD EPYC).", "dftd4, D4 dispersion coefficients under strain (8 atoms): 2 s on 4 vCPUs (AMD EPYC).", "Together these used 16 vCPU-hours."]}}